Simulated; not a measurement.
{"material": "4 layers of WS₂, stacked as AbA BcB CbC AcA", "series": ["4 layers of WS₂: the stacking changes"], "method": "Plane-wave PAW DFT in VASP, with static nuclei and a dipole correction, for a free-standing stack. It's relaxed in r²SCAN+rVV10 at 380 eV and 12×12 k-points, and again in each of rev-vdW-DF2, optB86b-vdW and LDA, on that method's own lattice. The lattice is the lone layer's. HSE06-D3(BJ) gives single points on the r²SCAN+rVV10 structures, at 350 eV and 6×6 k-points. Levels are generalised Kohn–Sham ones, on the mesh and the lines of symmetry, or for HSE06 on its mesh and at the main method's edges and valleys. Spin–orbit coupling is left out unless it's named, and starts with spin were tried in r²SCAN+rVV10. Each layer's type of structure is assumed, and it may never have been made in that form. The stacking is chosen, and keeps its threefold symmetry. It needn't be the lowest. The FFT grids are set by hand, so that compared runs share them, and VASP warns wherever one is under its accurate size.", "definitions": "A stacking's letters are its planes' sites from the bottom, with capitals for the anions and a space between layers. Two layers are parallel if the sites run the same way from the first plane of each to its second. The binding energy is against the layers alone on the same lattice, per area of one interface, and a spacing is between the facing planes of atoms. The potential's step is the electrostatic potential in the vacuum above less that below, and so is positive where the dipole points up. An electron's vacuum level is that much higher below than above. The polarisation is the dipole per area, which is ε₀ times the step. The moved electrons are those that cross the middle of a gap as the layers are put together.", "known_errors": ["Against measurements, r²SCAN+rVV10's mean absolute error, as a share of their mean, is 16% for the steps of BN's and four dichalcogenides' parallel stacks of 2 to 6 layers (chiefly Wang et al., arXiv:2108.07659, and Cao et al., arXiv:2407.20303; 14 values, mostly too low; 18% in changes between like cases, with 13 of 16 the right way; mark met); 0.3% for hexagonal layers' lattice constants, against their bulk crystals' (11 values, mostly too high; 2.2% in changes between like cases, with 53 of 53 the right way; mark met); 1.6% for the distances between layers' middles, against their bulk crystals' (13 values, mostly too high; 3.4% in changes between like cases, with 67 of 67 the right way; mark met). The marks are our own, and were set beforehand.", "r²SCAN+rVV10's steps are 10% off measured ones in bilayers and 20% in thicker stacks, for BN and dichalcogenides. It puts MoS₂'s above those of WS₂, MoSe₂ and WSe₂, where the one study of all four puts it lowest.", "The LDA has no long-range dispersion. Its binding energies in an early sample of bilayers differ from r²SCAN+rVV10's by 34% (144 cases, mostly below, and 50% at worst).", "Band edges and gaps weren't checked against measurements. These methods' gaps, HSE06's included, are usually under a free layer's quasiparticle gap."], "layers": [{"layer": "WS₂", "structure": "trigonal prismatic (H)", "r²SCAN+rVV10": {"own_lattice_constant_A": 3.173, "strain_percent": 0.0, "size_of_its_own_step_V": 0.0}}], "each_layer_against_the_one_below": ["parallel", "antiparallel", "parallel"], "lattice_constant_A": {"r²SCAN+rVV10": 3.173, "rev-vdW-DF2": 3.17, "optB86b-vdW": 3.168, "LDA": 3.131}, "binding_energy_meV_per_A2": {"r²SCAN+rVV10": 22.34, "LDA": 12.3}, "spacings_from_the_bottom_A": {"r²SCAN+rVV10": [3.129, 3.129, 3.129], "rev-vdW-DF2": [3.051, 3.055, 3.051], "optB86b-vdW": [3.066, 3.071, 3.066], "LDA": [2.937, 2.945, 2.937]}, "potential's_step_mV": {"r²SCAN+rVV10": 0.0, "rev-vdW-DF2": 0.0, "optB86b-vdW": 0.0, "LDA": 0.0, "HSE06-D3(BJ)": 0.0}, "methods_agree_on_its_sign": "too small to tell", "polarisation_pC_per_m": {"r²SCAN+rVV10": 0.0, "rev-vdW-DF2": 0.0, "optB86b-vdW": 0.0, "LDA": 0.0, "HSE06-D3(BJ)": 0.0}, "rise_of_the_mean_potential_at_the_atoms_from_each_layer_to_the_next_mV": {"r²SCAN+rVV10": [-46.8, 0.0, 46.8], "rev-vdW-DF2": [-52.3, 0.0, 52.3], "rev-vdW-DF2 with spin–orbit coupling": [-51.8, 0.0, 51.8], "optB86b-vdW": [-49.8, 0.0, 49.8], "LDA": [-66.7, 0.0, 66.7], "HSE06": [-42.2, 0.0, 42.2]}, "electrons_moved_up_across_each_gap_1e12_per_cm2": {"r²SCAN+rVV10": [1.61, 0.0, -1.61]}, "gap_eV": {"r²SCAN+rVV10": 1.298, "rev-vdW-DF2": 1.119, "rev-vdW-DF2 with spin–orbit coupling": 1.041, "optB86b-vdW": 1.149, "LDA": 0.998, "HSE06": 1.719}, "valence_and_conduction_edges_against_the_vacuum_above_eV": {"r²SCAN+rVV10": [-5.309, -4.011], "rev-vdW-DF2": [-5.337, -4.218], "rev-vdW-DF2 with spin–orbit coupling": [-5.331, -4.29], "optB86b-vdW": [-5.309, -4.16], "LDA": [-5.242, -4.244], "HSE06": [-5.52, -3.801]}, "their_places": {"r²SCAN+rVV10": ["Γ, with 10%, 40%, 40% and 10% on the layers from the bottom", "0.53 of the way from Γ to K, with 16%, 34%, 34% and 16% on the layers from the bottom"], "rev-vdW-DF2 with spin–orbit coupling": ["Γ, with 9%, 41%, 41% and 9% on the layers from the bottom", "0.53 of the way from Γ to K, with 22%, 28%, 28% and 22% on the layers from the bottom"], "HSE06": ["Γ, with 10%, 40%, 40% and 10% on the layers from the bottom", "K, with 50%, 0%, 0% and 50% on the layers from the bottom"]}, "r²SCAN+rVV10_structure": {"cell_A": [[2.7482, -1.5867, 0.0], [2.7482, 1.5867, 0.0], [0.0, 0.0, 37.0]], "fractional_positions": {"S": "0.0000 0.0000 0.2040; 0.0000 0.0000 0.2886; 0.3333 0.3333 0.3731; 0.3333 0.3333 0.4577; 0.6667 0.6667 0.5423; 0.6667 0.6667 0.6269; 0.0000 0.0000 0.7114; 0.0000 0.0000 0.7960", "W": "0.3333 0.3333 0.2463; 0.6667 0.6667 0.4154; 0.3333 0.3333 0.5846; 0.6667 0.6667 0.7537"}}, "run_times": ["r²SCAN+rVV10 relaxation in VASP, 3 runs (3 atoms): 62 to 145 s each on 8 vCPUs (AMD EPYC).", "r²SCAN+rVV10 relaxation in VASP (12 atoms): 435 s on 16 vCPUs (AMD EPYC).", "r²SCAN+rVV10 single point and bands in VASP (12 atoms): 253 s on 32 vCPUs (AMD EPYC).", "rev-vdW-DF2 relaxation in VASP, 3 runs (3 to 12 atoms): 58 to 247 s each on 8 vCPUs (AMD EPYC).", "rev-vdW-DF2 single point and bands in VASP (12 atoms): 140 s on 16 vCPUs (Intel Xeon).", "rev-vdW-DF2 single point and bands with spin–orbit coupling in VASP (12 atoms): 458 s on 32 vCPUs (AMD EPYC).", "optB86b-vdW relaxation in VASP, 3 runs (3 to 12 atoms): 50 to 319 s each on 8 vCPUs (AMD EPYC).", "optB86b-vdW single point and bands in VASP (12 atoms): 177 s on 16 vCPUs (Intel Xeon).", "LDA relaxation in VASP, 3 runs (3 to 12 atoms): 27 to 357 s each on 8 vCPUs (AMD EPYC).", "LDA single point and bands in VASP (12 atoms): 92 s on 16 vCPUs (Intel Xeon).", "r²SCAN+rVV10 single points with spin in VASP (12 atoms): 766 s on 16 vCPUs (AMD EPYC).", "r²SCAN+rVV10 single points of the layers, together and alone, in VASP (12 atoms): 321 s on 16 vCPUs (Intel Xeon).", "HSE06-D3(BJ) single point in VASP (12 atoms): 1,139 s on 32 vCPUs (AMD EPYC)."]}